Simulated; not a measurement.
{"formula": "ZnP2O6", "space_group": "C2/c", "property": "point defect", "of": {"defect": "interstitial O"}, "method": {"name": "r²SCAN supercell at one k-point, searched from several starting structures in PBEsol, relaxed in VASP, given its energies by single points in our DFT code, corrected for its size, and set against HSE06's band edges", "program": "VASP 6.6.1 for the supercells' structures, with our DFT code for their energies, our DFT code for the band edges and the permittivity, and pydefect 0.10.1 for the correction", "known_error": "This sort of defect wasn't checked systematically, but donors' levels deeper than 0.1 eV were 0.4 eV from measured ones on average, and anion vacancies' 0.6 eV; formation energies were 0.5 eV off for Schottky and Frenkel pairs, nearly all in halides, and a like calculation of neutral oxygen vacancies was 0.8 eV off. All those tests but the oxygen vacancies' had VASP's energies for the supercells, and not our DFT code's. The cells weren't relaxed again in our DFT code, which would usually change the energies only slightly. A capture's relaxation and emission peak are more sensitive to that."}, "notes": ["Charges from +2 to −2 were calculated, in a supercell of 72 atoms whose images lie 9.8 Å apart. There, at one mean-value k-point, away from Γ, VASP relaxed 18 defect structures with PBEsol, and then, with r²SCAN, the best at each charge that the defect held. A relaxation stops, often at its first step in the second functional, once it is predicted to gain under 4 meV more in the first or 8 meV in the second, and that gain is counted. One that runs out of steps may have up to 50 meV left. The size correction (after Kumagai and Oba) uses a static permittivity of 5.6 to 7.5 by axis.", "The remaining notes are on the crystal's structure and ground state.", "The gap in r²SCAN is typically 20 to 30% too narrow, by our tests."], "caution": "Some of these results are doubtful; see the notes after them.", "values": {"host_band_gap_eV": 7.08, "stable_charges": [2, 1, 0, -2], "further_charges_may_be_stable": true, "transition_levels": [{"charges": "+2/+1", "above_valence_band_eV": 0.28, "below_conduction_band_eV": 6.8}, {"charges": "+1/0", "above_valence_band_eV": 2.0, "below_conduction_band_eV": 5.08}, {"charges": "0/-2", "above_valence_band_eV": 3.31, "below_conduction_band_eV": 3.77}], "formation_energy_with_fermi_level_at_valence_band_top_eV": {"+2": 1.48, "+1": 1.76, "0": 3.77, "-1": 7.1, "-2": null}, "formation_energy_with_fermi_level_in_mid_gap_eV": null, "growth_for_these_energies": {"favours_the_defect": "most", "chemical_potentials_from_elements_at_0_K_eV": {"O": -1.1}, "in_equilibrium_with": ["O₂ gas at 1000 K and 1 bar"]}, "opposite_growth": {"chemical_potentials_from_elements_at_0_K_eV": {"O": -3.16}, "in_equilibrium_with": ["solid ZnP₂ from the Materials Project"], "adds_to_formation_energy_eV": 2.06}, "unpaired_electrons": {"+2": 0, "+1": 1, "0": 0, "-2": 0}, "capture_of_a_carrier": {"charge_before": 0, "captures": "electron", "zero_phonon_line_eV": 3.75, "relaxation_energy_eV": null, "mean_phonon_energy_meV": null, "huang_rhys_factor": null, "classical_barrier_to_nonradiative_capture_eV": null, "emission_peak_if_radiative_eV": null, "emission_width_at_300_K_eV": null}}, "structure": {"cell": {"a": 9.752, "b": 8.874, "c": 4.982, "beta": 108.44}, "sites": [["Zn", "4e", 0, 0.117, 0.25], ["P", "8f", 0.2132, 0.4101, 0.241], ["O", "8f", 0.125, 0.0734, 0.6578], ["O", "8f", 0.148, 0.494, 0.4584], ["O", "8f", 0.1495, 0.2571, 0.191]], "relaxed_in": "r²SCAN", "starting_structure": "a measured one from the Crystallography Open Database"}, "ground_state": {"method": "r²SCAN", "program": "our DFT code", "energy_above_hull_meV_per_atom": 0, "magnetic_order": "none"}, "notes_on_the_results": {"notes": ["Aligned by the mean electrostatic potential, HSE06's valence-band top lies 0.98 eV below r²SCAN's, and its conduction-band bottom 0.42 eV above r²SCAN's, whose gap is 5.68 eV with the supercell's settings. Unless it is said below, a deep level stays put while those edges move, so its depth changes by that edge's shift.", "The formation energies and levels are from single points in our DFT code with r²SCAN, at the same k-point, on the structures that VASP relaxed: the perfect cell's and the defect's at charges of +2, +1, 0, −1 and −2. The elements' energies are our DFT code's too, as the chemical potentials are. The structures, the spins, the orbitals that decide which states count and the relaxation that follows a capture are VASP's. So are r²SCAN's own gap and band edges above, and the energy by which the perfect crystal traps a carrier, which therefore compares only roughly with the energies here.", "The level (0/−2) takes more than one electron at once, but there the charge −1 lies 0.02 eV higher, so near that a negative U isn't shown.", "At a charge of −2, it has 1 P at 1.49 Å and 1 Zn at 1.97 Å, and one O atom has moved 1.2 Å away from it. At a charge of 0, it has 1 O at 1.53 Å and 1 P at 1.77 Å, and one O atom has moved 0.7 Å away from it. At a charge of +1, with one unpaired electron and 65% of the atoms' spin on one O, it has 1 O at 1.36 Å. At a charge of +2, it has 2 O at 1.44 to 1.53 Å.", "From its element at 0 K, whatever else that would form, it costs 1.10 eV less.", "At a charge of 0 the defect can capture an electron from the conduction-band bottom, which frees 3.75 eV. The energy that the atoms then give to phonons is uncertain, since before they move the captured carrier may lie partly in a band, so it isn't given, and nor is what follows from it. Any error in HSE06's gap passes into these energies. This capture is at the level (0/−1), 3.33 eV above the valence-band top and 3.75 eV below the conduction-band bottom. That isn't among the levels above, since the state at a charge of −1 misses being stable by 0.02 eV where it comes nearest. In that state, with one unpaired electron and 91% of the atoms' spin on two O, it has 1 P at 1.61 Å and 1 Zn at 2.05 Å, and one O atom has moved 0.9 Å away from it. The electron is taken from its band's edge, though by this method it first traps itself in this crystal, by 0.66 eV, which would lower the zero-phonon line by as much.", "That near the valence-band top, and at so high a charge, (+2/+1) may not lie in the gap at all, given the error of the correction for the cell's size.", "O₂ is taken as no richer than at 1000 K and 1 bar, and all else is at 0 K. With the Fermi level near enough to the conduction-band bottom its energy is below zero, so it would form until it had pushed the Fermi level back.", "The level (+2/+1) lies inside r²SCAN's own valence band, and would leave the gap if it moved with that edge to HSE06's. By this method, the last hole at a charge of +2 is bound hardly more deeply, if at all, than one that traps itself in the perfect crystal, which gains 0.80 eV with its self-interaction avoided. So it may belong or pass to the host, and that charge may not be stable. Each charge's spin was chosen at a k-point that splits degenerate levels, and in PBEsol unless another came close there, so a higher one may be the true one. Only its likeliest places were calculated, so a lower one may have been missed. Only the nearest neighbours are listed, so longer bonds may be left out. HSE06 often makes so wide a gap too narrow, by a few tenths of an eV or, in the widest, by over 2 eV, so levels may lie further from one edge or both than is given, and one just inside the true gap may be missed. The edges' error also passes into the formation energies of charged states, and of those with a shallow or localised carrier.", "At one or more charges, the potentials at the distant atoms, on which the correction for the supercell's size is aligned, disagree among themselves. So that correction is unusually uncertain there, and the values that it's likeliest to spoil aren't given."]}, "run_times": {"this_property": ["Our DFT code, r²SCAN single point (18 atoms, 48 k-points): 9 s on 4 vCPUs (AMD EPYC).", "Our DFT code, HSE06 single point with band energies (18 atoms, 30 k-points, bands at 3 k-points): 57 s on 16 vCPUs (AMD EPYC).", "Our DFT code, r²SCAN single point with band energies (18 atoms, 90 k-points, bands at 4 k-points): 16 s on 4 vCPUs (AMD EPYC).", "Our DFT code, r²SCAN DFPT Γ-point phonons, permittivity and Born charges with their ground state (18 atoms, 48 k-points, further k-points of its own for the field's response): 29 s on 16 vCPUs (AMD EPYC).", "pydefect, finite-size charge corrections, 19 runs: 2 to 3 s each on 4 vCPUs (AMD EPYC), summing to 41 s.", "Our DFT code, r²SCAN single point, 6 runs (1 k-point): from 16 s (73 atoms, charged cell) to 33 s (73 atoms, spin-polarised, charged cell) on 4 vCPUs (Intel Xeon), summing to 2.4 min.", "Its runs, timed or not, include those on the perfect crystal, and any on an element, but not those behind its hull of competing phases."]}}